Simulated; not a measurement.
{"formula": "Cs2TiI4Cl2", "space_group": "C2/m", "property": "refractive index and optical absorption", "method": {"name": "r²SCAN+rVV10 by independent particles, moved to HSE06's gap, without excitons, local fields, phonons or spin–orbit coupling", "program": "dft", "known_error": "In our tests on 54 crystals with direct gaps over 1.2 eV, it missed the refractive index measured below the gap by 3% on average, while Abbe numbers were about a quarter too high, and absorption near the edge was often only half the measured."}, "notes": ["If p, d or f levels of I form a band edge, spin–orbit coupling mixes them, which can brighten a weak or forbidden transition, though not one that parity forbids, and can shrink the spread between polarisations.", "The onsets share the error of HSE06's gap. We have no test on such crystals, and in our tests on other compounds of early transition metals HSE06 was usually wider than the measured gap, mostly an edge of absorption, by 0.4 to 1.0 eV.", "Coordinates of k are in the reciprocal axes of the conventional cell.", "The remaining notes are on the crystal's structure and ground state.", "The gap of a halide in r²SCAN+rVV10 is typically 25 to 35% too narrow, by our tests.", "With spin–orbit coupling a gap in r²SCAN+rVV10 is usually too narrow, so it needn't be nearer the real one than the gap without."], "caution": "Some of these results are doubtful; see the notes after them.", "structure": {"cell": {"a": 13.059, "b": 7.972, "c": 6.53, "beta": 97.97}, "sites": [["Cs", "4i", 0.3404, 0, 0.6952], ["Ti", "2a", 0, 0, 0], ["I", "8j", 0.0982, 0.2458, 0.7964], ["Cl", "4i", 0.1377, 0, 0.2642]], "relaxed_in": "r²SCAN+rVV10", "starting_structure": "a calculated one from the Alexandria database"}, "values": {"refractive_index_at_long_wavelengths": 2.18, "electronic_permittivity": 4.78, "refractive_index_at_589_nm": 3.16, "refractive_index_at_589_nm_by_polarisation": {"at 44° from a": 2.3, "at 36° from c": 2.71, "along b": 4.47}, "birefringence_at_long_wavelengths": 0.226, "birefringence_at_589_nm": 2.167, "abbe_number": null, "onset_of_direct_absorption_at_1_per_μm_eV": 2.07, "onset_above_band_gap_eV": 0.11, "onset_of_direct_absorption_at_10_per_μm_eV": 2.12, "direct_absorption_at_589_nm_per_μm": 6.8, "efficiency_of_an_ideal_solar_cell_0.5_μm_thick_by_direct_absorption_percent": 20.3}, "ground_state": {"method": "r²SCAN+rVV10", "program": "dft", "energy_above_hull_meV_per_atom": 35, "magnetic_order": "none"}, "notes_on_the_results": {"notes": ["Every transition is moved up by 0.76 eV, which makes the least direct gap 2.01 eV, as in HSE06. The band gap in HSE06 is 1.96 eV, and without phonons nothing is absorbed between the two.", "The transition across r²SCAN+rVV10's least direct gap, at a point near k = (0.11, 0, 0.33), is forbidden or nearly so: its Kane energy 2|p|²/m is under 0.01 eV. No transition at that point up to 3.0 eV higher has a mean Kane energy of 1 eV.", "Some polarisation reaches 1 per μm at 2.06 eV, and at 2.29 eV all of them do, a spread of 0.24 eV. The first polarisation lies along b and the last at 38° from a, 90° apart.", "Up to 9 eV, the mean ε₂, smoothed by 0.1 eV, has 6 peaks, of which the lowest in energy and the most prominent are 2.9 at 2.2 eV, 4.8 at 2.8 eV, 3.9 at 3.8 eV and 4.5 at 8.0 eV.", "Light of 589 nm lies above the direct gap, so the index there is the real part of a complex one, which we haven't tested and which can change fast with the wavelength. The mean index rises by 0.1082 from 656 to 486 nm, for an Abbe number of 20.0, which doesn't count, since the crystal absorbs at or near those wavelengths.", "The mean indices, the absorption, its onsets and the efficiency are from n and k averaged over the three principal polarisations, whose permittivities are the eigenvalues of the complex tensor. The electronic permittivity is the mean of those eigenvalues in the static limit, and so needn't be the mean index squared. At 589 nm the three polarisations have indices of 2.30, 2.71 and 4.47, and coefficients 4πk/λ of 0.02, 0.87 and 20 per μm. The onsets that are given for single polarisations are for linear ones, which needn't be these. Where the polarisations differ much, a real film or powder can be far from their mean, depending on its grains' size and orientation.", "Sunlight (AM1.5G) offers 15.5 mA/cm² above the band gap of 1.96 eV, of which a film 500 nm thick on a mirror, with no reflection at its front, absorbs 13.3 by direct transitions. With only the radiative loss of a perfect absorber with that gap, a film's efficiency would be 20.3%.", "Spin–orbit coupling, which is left out, narrows the least direct gap by 0.18 eV, and may move the onsets by as much. The absorption at 589 nm could then be much stronger."]}, "run_times": {"this_property": ["HSE06 single point with band energies (9 atoms, 50 k-points, bands at 7 k-points): 31 s on 16 vCPUs (Intel Xeon).", "r²SCAN+rVV10 single point with independent-particle optics (9 atoms, 50 k-points, 119 bands, k·p interpolation between the k-points): 73 s on 4 vCPUs (Intel Xeon).", "r²SCAN+rVV10 single point with independent-particle optics (9 atoms, 50 k-points, 1 k-point for the optics, 21 empty bands): 34 s on 4 vCPUs (Intel Xeon).", "Together these used 15 vCPU-minutes."]}}